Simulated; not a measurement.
{"formula": "Rb2NaScBr6", "space_group": "Fm-3m", "property": "relaxed structure and formation energy", "method": {"name": "r²SCAN+rVV10", "program": "dft"}, "notes": ["A learned potential took the relaxation's first steps, and DFT finished it. No distortion of lower symmetry was looked for, except any that an order of spins or orbitals brings, so the crystal may be unstable against one.", "The hull is built from a list of measured and predicted phases of these elements, in the same method. Most of those were relaxed by a learned potential and then loosely by DFT, which in a few left the potential's cell as it was.", "In our tests the cohesive energies of 22 transition metals missed by 0.4 eV per atom on average, and a compound carries its elements' errors in proportion.", "The formation energy is relative to bcc Rb, bcc Na, hcp Sc (ferromagnetic in r²SCAN+rVV10, unlike the real metal; the moments lower that metal by about 40 meV per Sc atom) and solid Br₂.", "The relaxed crystal is itself among the listed phases, one from the Materials Project.", "The gap of a halide in r²SCAN+rVV10 is typically 25 to 35% too narrow, by our tests."], "values": {"formation_energy_eV_per_atom": -1.969, "energy_above_hull_meV_per_atom": 11, "cohesive_energy_eV_per_atom": 3.56, "band_gap_eV": 3.54, "gap_is_direct": true, "least_direct_gap_eV": 3.54, "density_g_per_cm3": 3.71, "volume_Å3_per_atom": 32.18, "magnetic_order": "none", "dimensions_of_bonding": 3, "is_polar": false, "nearest_neighbours_Å": {"Sc–Br": 2.63, "Na–Br": 2.81, "Rb–Br": 3.85}, "neighbours": {"Rb": "12 Br at 3.85 Å [RbBr₁₂ cuboctahedron]", "Na": "6 Br at 2.81 Å [NaBr₆ octahedron]", "Sc": "6 Br at 2.63 Å [ScBr₆ octahedron]", "Br": "1 Sc at 2.63 Å, 1 Na at 2.81 Å and 4 Rb at 3.85 Å"}, "lowest_mixture_of_other_formulas": [{"formula": "Rb3Sc2Br9", "space_group": "P6_3/mmc", "share_of_atoms": 0.467, "formation_energy_eV_per_atom": -2.017, "structure_is_from": "the Materials Project"}, {"formula": "Rb3ScBr6", "space_group": "Pnma", "share_of_atoms": 0.333, "formation_energy_eV_per_atom": -2.027, "structure_is_by_analogy": true}, {"formula": "NaBr", "space_group": "Fm-3m", "share_of_atoms": 0.2, "formation_energy_eV_per_atom": -1.8, "structure_is_from": "the Materials Project"}], "energy_above_that_mixture_meV_per_atom": 8}, "structure": {"cell": {"a": 10.878}, "sites": [["Rb", "8c", 0.25, 0.25, 0.25], ["Na", "4a", 0, 0, 0], ["Sc", "4b", 0.5, 0.5, 0.5], ["Br", "24e", 0.2585, 0, 0]], "relaxed_in": "r²SCAN+rVV10", "before_relaxation": {"source": "a calculated one from the Materials Project", "space_group": "Fm-3m", "cell": {"a": 11.156}, "sites": [["Rb", "8c", 0.25, 0.25, 0.25], ["Na", "4a", 0, 0, 0], ["Sc", "4b", 0.5, 0.5, 0.5], ["Br", "24e", 0.2616, 0, 0]]}}, "notes_on_the_results": {"notes": ["Through its 6 Br, Na shares corners with 6 Sc. Through its 6 Br, Sc shares corners with 6 Na. That count leaves out Rb.", "The crystal lies 11 meV per atom above another structure of this formula, one from OQMD in space group P2_1/c. That structure has a formation energy of −1.980 eV per atom and 32.2 Å³ per atom, and is listed with 20 atoms in its primitive cell. On its own mesh of k-points, that structure's gap is 3.7 eV in r²SCAN+rVV10.", "No moments survive from a start with parallel spins.", "The band gap is direct, at Γ."], "on_the_method": {"known_error": "On compounds with a large volume per atom in our tests, it missed measured formation enthalpies by 0.06 eV per atom and volumes by 1.7% on average. Its competing phases and elements may have used any of our builds. Put on one zero, their energies agreed within 0.13 meV per atom in nine of ten, but about one magnetic run in fifty ended in another state."}}, "run_times": {"relaxation_and_ground_state": ["The learned potential PET-MAD, first guess at the structure, which DFT may not use (10 atoms): 14 s on 4 vCPUs (AMD EPYC).", "r²SCAN+rVV10 single point, 2 runs (10 atoms): 7 s (5×5×5 k-mesh) and 9 s (3×3×3 k-mesh, spin-polarised) on 4 vCPUs (Intel Xeon).", "r²SCAN+rVV10 relaxation (10 atoms, 3×3×3 k-mesh, 5 steps): 11 s on 4 vCPUs (Intel Xeon 6975P-C).", "r²SCAN+rVV10 single point with band energies (10 atoms, 3×3×3 k-mesh, bands at 21 k-points): 3 s on one H100 GPU.", "r²SCAN+rVV10 single point with band energies (10 atoms, 3×3×3 k-mesh, bands at 8 k-points): 6 s on 4 vCPUs (Intel Xeon).", "Together these used 3.1 vCPU-minutes and 3 s of an H100."]}}